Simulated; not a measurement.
{"formula": "LaPdGa3", "space_group": "I4mm", "property": "plasma frequency and Fermi velocity", "method": {"name": "r²SCAN", "program": "The DFT code and BoltzTraP2 26.3.1", "known_error": "In our tests on 28 metals, its plasma frequencies missed the measured ones by 13% in the median and were mostly too high, most of all in the magnets Fe and FeSn, at 1.7 and 2.6 times the measured."}, "notes": ["BoltzTraP2 interpolated the bands from 180 irreducible k-points. The sums over the Fermi surface are at 300 K, without spin–orbit coupling. The plasma frequency is Drude's, unscreened. All electrons are taken to have one mean free path λ, which isn't calculated. Correlations that make electrons heavier are left out."], "structure": {"cell": {"a": 4.349, "c": 10.592}, "sites": [["La", "2a", 0, 0, 0], ["Pd", "2a", 0, 0, 0.36], ["Ga", "2a", 0, 0, 0.5945], ["Ga", "4b", 0, 0.5, 0.2425]], "relaxed_in": "r²SCAN", "starting_structure": "a calculated one from the Open Quantum Materials Database"}, "values": {"plasma_frequency_eV": 4.79, "rms_fermi_velocity_1e5_m_per_s": 6.59, "resistivity_times_mean_free_path_1e-16_ohm_m2": 14.6, "lowest_plasma_frequency_eV": 4.22, "highest_plasma_frequency_eV": 5.05, "resistivity_times_mean_free_path_along_best_axis_1e-16_ohm_m2": 13.3, "resistivity_times_mean_free_path_along_worst_axis_1e-16_ohm_m2": 18.3}, "ground_state": {"method": "r²SCAN", "program": "dft", "energy_above_hull_meV_per_atom": 19, "magnetic_order": "none"}, "notes_on_the_results": {"notes": ["The plasma frequency is 5.05 eV in the ab plane and 4.22 along c, with a root mean square of 4.79. On their own k-mesh, these sums have 0.41 states per eV and atom at the Fermi level.", "The resistivity times λ is 13.3 × 10⁻¹⁶ Ω m² in the ab plane and 18.3 along c, with a harmonic mean of 14.6.", "The remaining notes are on the crystal's structure and ground state.", "The crystal lies 19 meV per atom above another structure of this formula, one built by analogy in space group Cmcm."]}, "run_times": {"this_property": ["r²SCAN single point with band energies, 3 runs (5 atoms, 512 k-points): from 13 s (bands at 89 k-points) to 30 s (bands at 320 k-points) on 4 vCPUs, summing to 60 s.", "BoltzTraP2, band interpolation and Boltzmann transport, 2 runs (5 atoms, 3 bands): 5 s (89 irreducible k-points) and 5 s (180 irreducible k-points) on 4 vCPUs (AMD EPYC).", "Together these used 4.7 vCPU-minutes."]}}